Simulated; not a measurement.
{"molecule": "AsH2(hmds)", "what": "The cross section and rate for the ionisation of (bis(trimethylsilyl)amino)arsine by electrons, with its polarisability, in the gas", "formula": "C6H20AsNSi2", "ligands": {"hmds": "bis(trimethylsilyl)amido"}, "about": "Each species is calculated as one molecule in vacuum, in its lowest form found. Molecules are chosen to fill series, and some have never been made.", "series": ["The ions of MH2(hmds), in the gas", "The ions of AsH2X, in the gas"], "method": {"structure": "The lowest form found of the neutral, a singlet, from starts that the learned potential OrbMol-v2 proposed. It was relaxed in ωB97X-D3(BJ), in PySCF.", "cross_section": "The binary-encounter-Bethe (BEB) model of Kim and Rudd (Phys. Rev. A 50, 3954), a formula with no fitted constant, on the binding and kinetic energies of Hartree–Fock orbitals from PySCF 2.15.1. Those are in def2-TZVP. The level with the largest share (67%) of the orbital that ωB97X-D3(BJ)'s ion lacks is moved to ωB97M-V's vertical ionisation energy, as is any that lies above that, and the others keep Hartree–Fock's energies, which are often too deep. The rates depend strongly on those levels, so they're rougher than the peak. It's the total over all the ions that a collision gives, but leaves out excitation followed by autoionisation. Orbitals of like energies are listed together. Atoms beyond Ne have that basis uncontracted, and SBKJC core potentials, after Huo and Kim (Chem. Phys. Lett. 319, 576). Ionisation from those cores is left out.", "on_G₀W₀'s_levels": "The same sum, on ωB97X-D3(BJ)'s orbitals in that basis, with their binding energies from PySCF's G₀W₀ (density-fitted, by analytic continuation), and with no level moved. Each estimates a band of the photoelectron spectrum, without spin–orbit coupling, though beyond about 20 eV a real band often breaks up into satellites. Levels that DFT puts deeper than 40 eV only keep DFT's energies, and are marked so. A level's make-up is Löwdin's, in the free atoms' orbitals.", "dipole_and_polarisability": "ωB97M-V without its VV10 term, in PySCF, with all electrons in x2c-TZVPPall and diffuse functions. The polarisability is the electronic part alone, from the dipole in small static fields."}, "checks_against_measurements": ["On 13 measured peak cross sections of main-group molecules (etchants, CO2 and halides of Si, Ga, Ge and Sn), BEB on Hartree–Fock's levels is off by a mean of 1.54 Å² (20.6%), and it misses the limits that were set beforehand (20% in values, 50% in their differences, and 85% of those with the right sign). Its mean signed error is -9.8%, and its largest is 3.71 Å². Its differences between related molecules are 38% off, and 10 of the 11 that are clearly not zero have the right sign. On those 13, BEB on G₀W₀'s levels is off by 22.7%, and misses the limits too. On 7 more (alcohols, oxides of nitrogen and C2H2), which are too few to judge, the two are off by 12.5% and 20.6%, or 16.1% and 19.5% with a rough value for SiMe4.", "The rates, and the cross sections away from the peak, aren't checked.", "On 240 measured photoelectron bands up to 20 eV, of 50 small closed-shell molecules with no metal (matched in order), G₀W₀ is off by a mean of 0.24 eV (1.6%) and at most 1.0 eV, which passes the limit of 3% that was set beforehand. On 58 measured first bands of closed shells, many with heavy atoms, G₀W₀ is off by a mean of 0.15 eV (1.3%) and at most 0.5 eV, which passes the limit of 3% that was set beforehand. Radicals' aren't checked.", "On 16 measured polarisabilities (of hydrides, halides, three metallocenes and OsO4), ωB97M-V is off by a mean of 0.31 Å³ (3.6%), which passes the limit of 6% that was set beforehand, as do its trends. It had no case like this one, so this counts as unchecked."], "vertical_ionisation_energy_eV": {"ωB97M-V": 8.62, "PBE0-D3(BJ)": 8.31, "r²SCAN-D4": 8.14, "B2GP-PLYP-D3(BJ)": 8.65}, "Hartree–Fock_orbitals_[binding_eV,kinetic_eV,electrons]": [[9.7, 21.8, 2], [10.1, 34.3, 2, "moved to the ionisation energy"], [11.6, 29.4, 6], [12.3, 25.8, 2], [13.1, 32.2, 2], [13.7, 22.2, 2], [13.7, 28.9, 2], [14.3, 26.6, 8], [14.7, 25.0, 4], [15.2, 23.6, 8], [15.8, 22.7, 4], [16.4, 22.6, 2], [18.2, 24.9, 2], [22.0, 16.6, 2], [25.0, 32.9, 8], [26.1, 29.3, 4], [30.4, 41.6, 2], [304.6, 435.9, 12], [422.4, 601.9, 2]], "BEB_cross_section_Å²": {"10 eV": 0.298, "12 eV": 1.14, "15 eV": 3.71, "20 eV": 10.8, "30 eV": 20.7, "50 eV": 28.5, "70 eV": 29.8, "100 eV": 28.6, "200 eV": 22.2, "500 eV": 12.8, "1000 eV": 7.66}, "its_peak": {"eV": 70, "Å²": 29.8}, "BEB_rate_coefficient_for_Maxwellian_electrons_m³_per_s": {"kT = 2 eV": {"value": 7.2e-16, "with_the_methods'_highest_and_lowest_ionisation_energies": [7.1e-16, 8.3e-16]}, "kT = 3 eV": {"value": 5.8e-15, "with_the_methods'_highest_and_lowest_ionisation_energies": [5.7e-15, 6.2e-15]}, "kT = 5 eV": {"value": 3.9e-14, "with_the_methods'_highest_and_lowest_ionisation_energies": [3.8e-14, 4e-14]}, "kT = 10 eV": {"value": 2.1e-13, "with_the_methods'_highest_and_lowest_ionisation_energies": [2.1e-13, 2.1e-13]}}, "on_G₀W₀'s_levels": {"G₀W₀_levels_[binding_eV,kinetic_eV,electrons,make-up]": [[9.0, 36.0, 2, "50% N 2p, 22% C 2p"], [9.5, 23.0, 2, "49% As 4p"], [10.7, 30.1, 6, "65% C 2p"], [11.4, 27.0, 2, "43% C 2p, 22% H 1s"], [12.0, 32.7, 2, "38% C 2p, 31% N 2p"], [12.7, 29.7, 2, "32% C 2p, 27% N 2p"], [12.9, 21.8, 2, "41% H 1s, 27% As 4p"], [13.5, 27.2, 8, "58% C 2p, 38% H 1s"], [13.8, 25.3, 4, "56% C 2p, 36% H 1s"], [14.3, 23.8, 8, "55% C 2p, 33% H 1s"], [14.7, 22.8, 4, "54% C 2p, 29% H 1s"], [15.1, 23.4, 2, "47% C 2p"], [16.4, 24.8, 2, "35% N 2p, 28% C 2p"], [19.6, 18.8, 2, "45% As 4s, 24% H 1s"], [21.9, 33.8, 8, "51% C 2s, 38% H 1s"], [22.8, 29.2, 4, "47% C 2s, 32% H 1s"], [25.5, 40.0, 2, "54% N 2s"], [278.7, 435.5, 12, "99% C 1s", "DFT's"], [391.2, 601.4, 2, "100% N 1s", "DFT's"]], "BEB_cross_section_Å²": {"10 eV": 0.255, "12 eV": 1.46, "15 eV": 5.14, "20 eV": 13.3, "30 eV": 24.3, "50 eV": 32.3, "70 eV": 33.4, "100 eV": 31.8, "200 eV": 24.4, "500 eV": 13.9, "1000 eV": 8.34}, "its_peak": {"eV": 67, "Å²": 33.5}, "BEB_rate_coefficient_for_Maxwellian_electrons_m³_per_s": {"kT = 2 eV": 8.8e-16, "kT = 3 eV": 7.2e-15, "kT = 5 eV": 4.7e-14, "kT = 10 eV": 2.4e-13}, "agreement": "Its first level, at 8.98 eV, is 4% above ωB97M-V's vertical ionisation energy. Its peak is 12% above that on Hartree–Fock's levels, and its rate at kT = 3 eV is 25% above theirs."}, "in_ωB97M-V": {"dipole_moment_D": 0.23, "mean_polarisability_Å³": 23.8}, "atoms_in_ωB97X-D3(BJ)_Å": "As 0.000 0.000 0.000; H -0.692 0.554 -1.242; H 0.996 1.159 0.011; C -0.959 -2.171 2.229; Si -1.719 -0.482 2.499; C -1.207 0.104 4.204; C -3.579 -0.688 2.439; N -1.170 0.638 1.280; Si -1.395 2.364 1.388; C -1.513 3.136 -0.312; C -2.990 2.776 2.282; C 0.035 3.140 2.314; H 0.140 -2.151 2.286; H -1.236 -2.606 1.256; H -1.329 -2.846 3.018; H -1.549 -0.612 4.970; H -1.622 1.089 4.462; H -0.109 0.172 4.273; H -3.896 -1.461 3.159; H -3.898 -1.011 1.435; H -4.117 0.238 2.684; H -2.279 2.637 -0.927; H -0.561 3.108 -0.863; H -1.805 4.193 -0.202; H -3.069 3.872 2.366; H -3.046 2.362 3.299; H -3.866 2.421 1.717; H 0.998 2.904 1.835; H 0.077 2.776 3.352; H -0.066 4.237 2.342", "run_times": ["ωB97X-D3(BJ) relaxations of a neutral species, with its vibrations, and its single points in four functionals and with spin–orbit coupling, and its ions at that structure, its Hartree–Fock orbitals and its dipole in small fields, in PySCF (30 atoms): 1,919 s on 16 vCPUs (AMD EPYC).", "ωB97X-D3(BJ) single points of a neutral and its cation, with the neutral's Hartree–Fock orbitals and G0W0 levels, in PySCF (30 atoms): 321 s on 16 vCPUs (AMD EPYC)."]}